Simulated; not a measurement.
{"property": "adsorption energy", "adsorbate": "C6H6", "adsorbate_name": "benzene", "adsorbate_formula": "C6H6", "surface": "TiN(111), with a full layer of O in the places of the next N, and H on one O in three", "series": ["Adsorption of substituted benzenes on TiN(111), with a full layer of O in the places of the next N, and H on one O in three, changing the substituent", "Adsorption of aromatic rings on TiN(111), with a full layer of O in the places of the next N, and H on one O in three, changing the ring", "Adsorption of C6H6 on the metals, nitrides and oxides that meet in selective deposition, changing the surface", "Adsorption of C6H6 on TiN(111), changing how the surface is ended"], "definition": "The energy of the slab with one adsorbate, less those of the relaxed clean slab and the free adsorbate, so that a negative one means binding. It has no zero-point, thermal or spin–orbit term.", "method": "Plane-wave PAW DFT, with a dipole correction and Gaussian smearing of 0.2 eV, extrapolated to none. r²SCAN+rVV10 relaxed the slabs at a cutoff of 570 eV with a shifted 2×2 mesh, and their energies are single points with a shifted 3×3 mesh. rev-vdW-DF2 and vdW-DF2 each relaxed the lowest structure and its references again, with no search of its own (so a looser form may be lower in it) and with the slab scaled to its own lattice, at 510 eV (570 for vdW-DF2). The free adsorbate is in a box, at Γ with 0.01 eV of smearing, relaxed from a conformer that the learned potential OrbMol chose. The DFT code's cutoffs are the middle of a smooth edge, and its single points have its search for lower electronic states. The slab's runs have no spin.", "slab": "The slab was cut from the bulk crystal, with 7 atomic layers, of which 4 are Ti. The lowest 3 are held at the bulk's places. A held layer of O covers its back. Its cell has 48 Ti, 36 N, 24 O and 4 H, and one adsorbate on one side, which is 1.08 per nm².", "search": "The learned potential PET-MAD with D3 and another learned potential proposed poses from 240 starts and 52 further moves. DFT took a few steps in 10 trials, and went on to relax 4. The search was for the whole molecule, and didn't look for its reactions, whose products may lie much lower. Starts were put in contact, so a barrier may lie between the gas and a structure here.", "known_errors": "This sort of face wasn't checked against measurements. On others r²SCAN+rVV10 mostly bound small adsorbates too strongly, with mean errors of 23% for atoms, radicals and CO on bare metals, 31% for other molecules there and 41% on bare conducting compounds. Against the RPA on its own structures, on Cu, Ru, Mo and TiN, r²SCAN+rVV10 bound molecules more strongly by 0.42 eV on average (44%, in 38 cases), and atoms and radicals by 0.45 eV (12%, in 17). rev-vdW-DF2 did so by 21% and 13%. In 70 random cases, two searches that were at least as thorough as this one differed by over 0.05 eV in five (by up to 1.2 eV, or about 50%), and in a sixth only one of them found a minimum with the molecule whole. So a lower structure is missed in a few per cent or more. In 25 cases, 1.3 to 2 times the area moved the energy by 0.02 eV on average (1%), and 0.19 at most. On ten metallic faces two more held layers moved CO's and O's energies by 0.06 eV on average (2%), and by 0.13 at most.", "notes": ["The full, ordered layer is an idealised ending."], "adsorption_energy_eV": {"r²SCAN+rVV10": -0.55, "rev-vdW-DF2": -0.48, "vdW-DF2": -0.46}, "agreement": "The 3 functionals agree on the sign. They span 0.09 eV, or 16% of r²SCAN+rVV10's value.", "log10_of_the_desorption_rate_per_s": {"about": "Only an estimate, which takes the binding energy for the barrier. Its prefactor of 1e16 per second is assumed, and could be off by two or three powers of ten. Each 0.1 eV of error in the energy is about another, and r²SCAN+rVV10 mostly binds too strongly, so the true rate is probably higher, and may lie outside the range. A reaction may come first.", "150 °C": {"r²SCAN+rVV10": 9, "range_over_the_functionals": [9, 11]}, "300 °C": {"r²SCAN+rVV10": 11, "range_over_the_functionals": [11, 12]}}, "in_r²SCAN+rVV10": {"geometry": {"about": "A bond here is a distance within 0.4 Å of the sum of two covalent radii, or 0.3 Å with H.", "binding": "No atom of it is within bonding distance of the surface, and it has no ordinary hydrogen bond.", "pair_that_comes_nearest_to_a_bond_ang": {"adsorbate C to surface H": 2.41}, "height_of_its_lowest_C_over_the_outermost_O_ang": 3.01, "largest_move_in_the_slab_but_for_H_ang": {"O": 0.04}, "shortest_distance_to_its_periodic_images_ang": 6.06}, "parts_of_the_energy_eV": {"straining_the_slab": 0.01, "straining_the_adsorbate": 0.01, "between_its_periodic_images_without_the_slab": 0.0, "joining_the_two_in_those_shapes": -0.57}, "rVV10's_term_within_the_whole_eV": -0.35, "bader_charges_e": {"net_on_the_adsorbate's_atoms": 0.03}, "dipole_of_the_free_adsorbate_debye": 0.0, "work_function_clean_and_covered_eV": [3.53, 3.54], "structure": {"about": "In Å, from the slab's nearest atom, with z along the outward normal.", "cell_ang": [[10.347, 0.0, 0.0], [-5.174, 8.961, 0.0], [0.0, 0.0, 31.0]], "adsorbate": ["C -0.01 -1.41 2.02", "C -1.24 -0.76 2.02", "C -1.28 0.64 2.01", "C -0.10 1.37 2.00", "C 1.13 0.71 2.01", "C 1.17 -0.68 2.01", "H 0.02 -2.50 1.99", "H -2.16 -1.32 1.99", "H -2.24 1.15 1.97", "H -0.13 2.45 1.96", "H 2.05 1.28 1.96", "H 2.12 -1.20 1.98"], "nearest_atoms_of_the_slab": ["H 0.00 0.00 0.00", "O -0.01 2.98 -1.04", "O -2.60 1.49 -1.04", "O 2.58 1.49 -1.04", "O -2.60 -1.50 -1.04", "O 2.58 -1.50 -1.04", "O -0.01 -2.99 -1.04", "O -0.01 0.00 -0.97", "H -5.19 -0.01 0.03", "H -2.60 4.47 0.03", "H -2.60 -4.49 0.03"]}}, "as_the_other_functionals_relaxed_it": {"rev-vdW-DF2": {"lattice_longer_by_percent": 0.1, "distance_from_its_C_to_H_ang": 2.16}, "vdW-DF2": {"lattice_longer_by_percent": 2.5, "distance_from_its_C_to_H_ang": 2.28}}, "orbital_levels_from_the_vacuum_eV": {"about": "An empty level within 1.2 eV of the vacuum is left out.", "r²SCAN+rVV10": {"free_adsorbate": {"highest_filled": -6.51}}}, "runs_below": "They are those on the slab with its adsorbate, and any that ran out of memory. The references' had like inputs, and are left out with their warnings. The first steps were stopped after six on purpose, which the DFT code can call a failure.", "run_times": ["relaxations with a learned potential, and not DFT (124 atoms): 42 s on one shared H100.", "search for poses with the learned potential PET-MAD-S 1.6.0 and D3 (124 atoms): 2,036 s on 16 vCPUs (AMD EPYC).", "r²SCAN+rVV10 first steps from several poses in the DFT code, 3 runs (124 atoms): 653 to 1,309 s each on 8 vCPUs (AMD EPYC).", "r²SCAN+rVV10 relaxation, 3 runs (124 atoms): 116 to 131 s each on 8 vCPUs (AMD EPYC, Intel Xeon).", "run in the DFT code that needed more memory, 2 runs: 444 to 699 s each on 8 vCPUs (AMD EPYC).", "r²SCAN+rVV10 single point (124 atoms): 399 s on 16 vCPUs (AMD EPYC).", "r²SCAN+rVV10 single point, 3 runs (124 atoms): 573 to 709 s each on 8 vCPUs (AMD EPYC).", "rev-vdW-DF2 relaxation (124 atoms): 252 s on 8 vCPUs (AMD EPYC).", "rev-vdW-DF2 single point (124 atoms): 146 s on 8 vCPUs (AMD EPYC).", "vdW-DF2 relaxation (124 atoms): 364 s on 8 vCPUs (AMD EPYC).", "vdW-DF2 single point (124 atoms): 171 s on 16 vCPUs (Intel Xeon)."]}